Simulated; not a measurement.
{"formula": "LaYRu2Sn2", "space_group": "Cm", "property": "relaxed structure and formation energy", "method": {"name": "r²SCAN", "program": "dft", "known_error": "On alloys and other crystals with few anions or none in our tests, it missed measured formation enthalpies by 0.05 eV per atom and volumes by 1.5% on average. Its competing phases and elements may have used any of our builds. Put on one zero, their energies agreed within 0.13 meV per atom in nine of ten, but about one magnetic run in fifty ended in another state."}, "notes": ["A learned potential took the relaxation's first steps, and DFT finished it. No distortion of lower symmetry was looked for, except any that an order of spins or orbitals brings, so the crystal may be unstable against one.", "The values with spin–orbit coupling rest on a further run, with no atom moved. All the others leave it out.", "The hull is built from a list of measured and predicted phases of these elements, in the same method. Most of those were relaxed by a learned potential and then loosely by DFT, which in a few left the potential's cell as it was.", "In our tests the cohesive energies of 22 transition metals missed by 0.4 eV per atom on average, and a compound carries its elements' errors in proportion.", "The states at the Fermi level are averaged over about 0.1 eV.", "A label such as Ru1 counts that element's sites, in the structure's order.", "Our list of phases has no other structure of this formula, so none was compared.", "r²SCAN puts grey tin, the reference for Sn, about 0.1 eV per atom too far below white tin, the metal (against the real difference in Mehl et al., arXiv:2010.07168). So a metal's formation energy can be about 0.1 eV too high for each Sn atom, as our fit to measured intermetallics also finds, with a wide scatter. That changes its energy above the hull only where elemental Sn is a competing phase."], "structure": {"cell": {"a": 11.611, "b": 4.767, "c": 5.19, "beta": 102.99}, "sites": [["La", "2a", 0, 0, 0], ["Y", "2a", 0.258, 0, 0.6468], ["Ru", "2a", 0.3271, 0, 0.1918], ["Ru", "2a", 0.9429, 0, 0.4933], ["Sn", "2a", 0.5453, 0, 0.5083], ["Sn", "2a", 0.7262, 0, 0.1433]], "relaxed_in": "r²SCAN", "before_relaxation": {"source": "a guess, made by putting other elements into another crystal's structure, and relaxing or resizing it with learned potentials", "space_group": "Cm", "cell": {"a": 11.767, "b": 4.796, "c": 5.172, "beta": 103.74}, "sites": [["La", "2a", 0, 0, 0], ["Y", "2a", 0.2516, 0, 0.6547], ["Ru", "2a", 0.3242, 0, 0.205], ["Ru", "2a", 0.9442, 0, 0.5025], ["Sn", "2a", 0.5426, 0, 0.5135], ["Sn", "2a", 0.7276, 0, 0.1571]]}}, "values": {"formation_energy_eV_per_atom": -0.553, "energy_above_hull_meV_per_atom": 72, "cohesive_energy_eV_per_atom": 5.08, "band_gap_eV": 0.0, "states_at_fermi_level_per_eV_per_atom": 0.33, "unenhanced_sommerfeld_coefficient_mJ_per_K2_per_mol_of_atoms": 0.77, "density_g_per_cm3": 7.92, "volume_Å3_per_atom": 23.32, "magnetic_order": "none", "formation_energy_with_spin_orbit_eV_per_atom": -0.552, "band_gap_with_spin_orbit_eV": 0.0, "states_at_fermi_level_with_spin_orbit_per_eV_per_atom": 0.32, "dimensions_of_bonding": 3, "is_polar": true, "nearest_neighbours_Å": {"La–Ru": 2.56, "Ru–Sn": 2.64, "Y–Ru": 2.66}, "neighbours": {"La": "5 Ru (2 at 2.56 to 2.79 and 3 at 3.41 to 3.70 Å, the nearest two 152° apart), 7 Sn at 3.42 to 3.62 Å and 3 Y (2 at 3.82 and 1 at 3.85 Å)", "Y": "5 Ru (2 at 2.66 to 2.76 and 3 at 3.42 to 3.56 Å, the nearest two 146° apart), 7 Sn at 3.39 to 3.59 Å and 3 La (2 at 3.82 and 1 at 3.85 Å)", "Ru1": "3 Sn (2 at 2.64 and 1 at 2.69 Å), 2 Y at 2.66 and 2.76 Å, 2 Ru at 3.00 Å and 2 La at 3.41 Å", "Ru2": "2 La at 2.56 and 2.79 Å, 3 Sn (2 at 2.66 and 1 at 2.75 Å), 2 Ru at 3.00 Å and 2 Y at 3.42 Å", "Sn1": "3 Ru (2 at 2.66 and 1 at 2.69 Å), 2 Sn at 3.13 and 3.49 Å, 2 Y at 3.39 Å and 2 La at 3.51 Å [1 more Y at 3.57 Å]", "Sn2": "3 Ru (2 at 2.64 and 1 at 2.75 Å), 2 Sn at 3.13 and 3.49 Å, 3 La (1 at 3.42 and 2 at 3.50 Å) and 4 Y (2 at 3.49 and 2 at 3.59 Å)"}, "lowest_mixture_of_other_formulas": [{"formula": "LaRuSn", "space_group": "C2/m", "share_of_atoms": 0.5, "formation_energy_eV_per_atom": -0.627, "structure_is_by_analogy": true}, {"formula": "YRuSn", "space_group": "P4/nmm", "share_of_atoms": 0.5, "formation_energy_eV_per_atom": -0.623, "structure_is_from": "Alexandria"}], "energy_above_that_mixture_meV_per_atom": 72}, "notes_on_the_results": {"notes": ["The formation energy is relative to double hcp La, hcp Y (ferromagnetic in r²SCAN, unlike the real metal; the moments lower that metal by about 40 meV per Y atom), hcp Ru and grey Sn.", "The relaxed crystal is itself among the listed phases, one built by analogy with a form of LaCeRu₂Sn₂.", "No lower state came from starting with parallel or opposed spins."]}, "run_times": {"relaxation_and_ground_state": ["The learned potential PET-MAD, first guess at the structure, which DFT may not use (6 atoms): 14 s on 4 vCPUs (AMD EPYC).", "r²SCAN single point, 7 runs (6 atoms): from 11 s (240 k-points, light settings) to 31 s (240 k-points, spin-polarised, light settings) on 4 vCPUs (AMD EPYC), summing to 2.5 min.", "r²SCAN single point, 5 runs: from 10 s (6 atoms, 750 k-points) to 20 s (12 atoms, 120 k-points, spin-polarised, light settings) on 16 vCPUs (AMD EPYC), summing to 81 s.", "r²SCAN relaxation (6 atoms, 280 k-points, 7 steps): 16 s on 16 vCPUs (AMD EPYC).", "r²SCAN single point with band energies (6 atoms, 360 k-points, bands at 468 k-points): 14 s on 16 vCPUs (AMD EPYC).", "r²SCAN single point with density of states (6 atoms, 162 k-points, 1,296-point k-mesh for the density of states): 10 s on 16 vCPUs (AMD EPYC).", "r²SCAN+SOC single point with density of states (6 atoms, 162 k-points, 1,296-point k-mesh for the density of states): 38 s on 16 vCPUs (AMD EPYC).", "Together these used 53 vCPU-minutes."]}}